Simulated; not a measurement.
{"property": "adsorption energy", "adsorbate": "Mg(iPr-amd)2", "adsorbate_name": "bis(N,N'-diisopropylacetamidinato)magnesium", "adsorbate_formula": "C16H34MgN4", "surface": "α-cristobalite SiO₂(101) with 4.9 single silanols per nm²", "series": ["Adsorption of compounds of Mg on α-cristobalite SiO₂(101) with 4.9 single silanols per nm², changing the ligands", "Adsorption of the compounds M(iPr-amd)2 on α-cristobalite SiO₂(101) with 4.9 single silanols per nm², changing the central atom M"], "definition": "The energy of the slab with one adsorbate, less those of the relaxed clean slab and the free adsorbate, so that a negative one means binding. It has no zero-point, thermal or spin–orbit term.", "method": "Plane-wave PAW DFT, with a dipole correction and Gaussian smearing of 0.01 eV, extrapolated to none. r²SCAN+rVV10 relaxed the slabs at a cutoff of 570 eV with the Γ point. rev-vdW-DF2, RPBE-D3, HSE06-D3 and ωB97M-V are self-consistent single points on those structures, at 510 eV (570 for ωB97M-V). D3 is the dftd3 library's, with zero damping for RPBE and Becke–Johnson damping for HSE06. The free adsorbate is in a box, at Γ, relaxed from a conformer that the learned potential OrbMol chose. The DFT code's cutoffs are the middle of a smooth edge, and its single points have its search for lower electronic states. The slab's runs have no spin, and that with the adsorbate was tested for a magnetic state.", "slab": "The slab was cut from the bulk crystal, with two sheets of tetrahedra. Its lowest layers are held at the bulk's places, and their cut bonds are capped with H. Its top was annealed with the learned potential PET-MAD-S 1.6, and r²SCAN+rVV10 then chose among several forms. Its cell has 64 O, 32 Si and 16 H, and one adsorbate on one side, which is 0.61 per nm².", "search": "The learned potential PET-MAD with D3 and another learned potential proposed poses from 240 starts and 48 further moves. DFT took a few steps in 12 trials, and went on to relax 3. The search was for the whole molecule, and didn't look for its reactions, whose products may lie much lower. Starts were put in contact, so a barrier may lie between the gas and a structure here.", "known_errors": "Against 14 measured energies of small molecules on hydroxylated silica, r²SCAN+rVV10 failed our check. It missed them by 0.51 eV on average (95% of their mean), mostly binding too strongly, and changes between like cases by 0.30 eV (326%). The other methods' errors in the energies were 83% in rev-vdW-DF2, 78% in RPBE-D3, 101% in HSE06-D3 and 93% in ωB97M-V. All but one of those cases set a powder against the best site of a small patch of glass, which has deep hollows and strained Si. They leave out additions across a Si–O bond, by a rule made after the first results. On quartz, the one crystal, r²SCAN+rVV10's error was 5%. None of those adsorbates had Mg. In 76 adsorptions of molecules on silicon and, less often, its oxide and nitride, mostly weak ones, the mean differences from our values corrected to CCSD(T) were 8% (0.05 eV) for r²SCAN+rVV10, 10% for rev-vdW-DF2, 12% for ωB97M-V, 15% for RPBE-D3 and 17% for HSE06-D3. In 70 random cases, two searches that were at least as thorough as this one differed by over 0.05 eV in five (by up to 1.2 eV, or about 50%), and in a sixth only one of them found a minimum with the molecule whole. So a lower structure is missed in a few per cent or more. In 25 cases, 1.3 to 2 times the area moved the energy by 0.02 eV on average (1%), and 0.19 at most. In 27 cases on nine crystalline faces, a slab half as thick again moved it by 0.01 eV on average (1%) and 0.08 at most, but on rutile TiO₂(110) the thickness moved it by up to 0.3 eV (12%).", "adsorption_energy_eV": {"r²SCAN+rVV10": -1.56, "rev-vdW-DF2": -1.39, "RPBE-D3": -1.41, "HSE06-D3": -1.57, "ωB97M-V": -1.55}, "agreement": "The 5 functionals agree on the sign. They span 0.18 eV, or 12% of r²SCAN+rVV10's value.", "lower_product_from_another_start": {"about": "So in r²SCAN+rVV10 the whole adsorbate is at best metastable. The barrier to this wasn't calculated and may be high, and other products may lie lower.", "binding": "It has become C16H36MgN4 (with H2 from the slab, bonded to the surface's O). Within the adsorbate 2 Mg–N bonds opened. Within the slab 2 O–H bonds opened.", "energy_from_the_same_zero_eV": {"r²SCAN+rVV10": -3.6, "rev-vdW-DF2": -3.32, "RPBE-D3": -3.49, "HSE06-D3": -3.64, "ωB97M-V": -3.69}}, "log10_of_the_desorption_rate_per_s": {"about": "Only an estimate, which takes the binding energy for the barrier. Its prefactor of 1e16 per second is assumed, and could be off by two or three powers of ten. Each 0.1 eV of error in the energy is about another, and r²SCAN+rVV10 mostly binds too strongly, so the true rate is probably higher, and may lie outside the range. A reaction may come first.", "150 °C": {"r²SCAN+rVV10": -3, "range_over_the_functionals": [-3, -1]}, "300 °C": {"r²SCAN+rVV10": 2, "range_over_the_functionals": [2, 4]}}, "in_r²SCAN+rVV10": {"geometry": {"about": "A bond here is a distance within 0.4 Å of the sum of two covalent radii, or 0.3 Å with H.", "binding": "Its Mg is bonded to 1 O of the surface. It accepts 2 hydrogen bonds.", "bonds_to_the_surface": {"adsorbate Mg (which had bonds to 4 N) to surface O (which had bonds to 1 H and 1 Si)": {"ang": [2.12], "bond_index_ICOBI": [0.1]}}, "hydrogen_bonds_ang": [{"surface O–H···N": 1.58}, {"surface O–H···N": 1.61}], "height_of_its_lowest_C_over_the_outermost_O_ang": 1.3, "its_most_changed_bonds_free_and_adsorbed_ang": {"Mg–N": [[2.051, 2.316], [2.049, 2.157], [2.051, 2.142], [2.049, 2.089]], "C–N": [[1.446, 1.477], [1.333, 1.362], [1.333, 1.361], [1.446, 1.468]]}, "largest_move_in_the_slab_but_for_H_ang": {"O": 0.38}, "shortest_distance_to_its_periodic_images_ang": 3.6}, "parts_of_the_energy_eV": {"straining_the_slab": 0.84, "straining_the_adsorbate": 0.88, "between_its_periodic_images_without_the_slab": -0.05, "joining_the_two_in_those_shapes": -3.23}, "rVV10's_term_within_the_whole_eV": -0.91, "bader_charges_e": {"net_on_the_adsorbate's_atoms": 0.21, "at_its_closest_bonds_before_and_after": {"adsorbate Mg (which had bonds to 4 N)": [1.72, 1.74], "surface O (which had bonds to 1 H and 1 Si)": [-1.45, -1.51]}}, "dipole_of_the_free_adsorbate_debye": 0.06, "shift_of_the_vacuum_level_on_adsorption_eV": -0.63, "other_relaxed_structures": [{"binding": "No atom of it is within bonding distance of the surface. It accepts 2 hydrogen bonds.", "energy_from_the_same_zero_eV": -1.27}], "structure": {"about": "In Å, from the slab's nearest atom, with z along the outward normal.", "cell_ang": [[12.857, 0.0, 0.0], [-2.052, 12.692, 0.0], [0.0, 0.0, 32.0]], "adsorbate": ["Mg -0.89 2.46 1.32", "C -1.99 -1.51 1.05", "C -0.68 -1.19 1.76", "C -0.79 -1.55 3.24", "N -0.32 0.23 1.53", "C 0.86 0.67 2.05", "C 2.01 -0.25 2.37", "N 0.95 1.97 2.18", "C 2.22 2.60 2.53", "C 1.96 3.82 3.40", "C 2.99 2.99 1.26", "H -2.83 -1.06 1.57", "H -2.15 -2.59 1.01", "H -1.99 -1.14 0.03", "H 0.09 -1.84 1.31", "H -1.07 -2.60 3.35", "H 0.15 -1.40 3.77", "H -1.55 -0.94 3.72", "H 2.25 -0.22 3.43", "H 1.80 -1.28 2.10", "H 2.89 0.07 1.82", "H 2.84 1.91 3.10", "H 2.90 4.29 3.70", "H 1.38 4.56 2.84", "H 1.39 3.55 4.29", "H 2.41 3.71 0.67", "H 3.95 3.45 1.51", "H 3.18 2.11 0.64", "C -0.16 6.20 0.79", "C -1.32 5.87 1.73", "C -1.01 6.29 3.16", "N -1.63 4.45 1.63", "C -2.83 3.99 1.87", "C -3.96 4.82 2.43", "N -3.02 2.68 1.55", "C -4.16 1.95 2.12", "C -4.75 1.00 1.07", "C -3.71 1.21 3.38", "H 0.13 7.25 0.88", "H 0.72 5.58 1.01", "H -0.45 6.02 -0.25", "H -2.17 6.46 1.37", "H -1.86 6.09 3.82", "H -0.15 5.75 3.55", "H -0.79 7.36 3.21", "H -4.88 4.66 1.86", "H -4.16 4.54 3.46", "H -3.73 5.88 2.41", "H -4.95 2.65 2.40", "H -5.45 0.30 1.54", "H -3.97 0.42 0.58", "H -5.29 1.55 0.31", "H -2.90 0.53 3.14", "H -3.34 1.92 4.13", "H -4.53 0.64 3.82"], "nearest_atoms_of_the_slab": ["H 0.00 0.00 0.00", "H -3.32 2.83 -0.03", "O -0.04 2.74 -0.60", "O 3.85 -0.12 -0.44", "H 0.21 1.81 -0.81", "O -3.85 6.10 -0.54", "O -1.12 4.54 -2.26", "O 0.29 0.02 -0.99", "O -3.51 3.13 -0.99", "H 3.61 -1.06 -0.44", "O -1.44 -1.33 -2.60", "O -3.94 -1.54 -1.81", "H -3.63 5.15 -0.57", "O 1.46 4.68 -1.83", "O -5.16 1.77 -2.64", "Si -2.92 -0.71 -2.76", "Si 0.20 3.67 -1.95", "H -6.14 6.00 -0.53", "O 2.62 1.42 -2.26", "Si 3.96 0.59 -1.90", "O -2.29 7.93 -1.80", "O -2.81 0.83 -2.27", "Si 0.09 -0.92 -2.28", "Si -3.65 2.23 -2.31", "O 1.97 9.24 -0.79", "O -7.66 1.62 -1.84", "O 0.22 8.21 -2.49", "Si -6.63 2.40 -2.81"]}}, "orbital_levels_from_the_vacuum_eV": {"about": "A thin slab's edges differ from a thick crystal's, and may be those of either face. An empty level within 1.2 eV of the vacuum is left out.", "r²SCAN+rVV10": {"clean_slab_over_the_whole_zone": {"highest_filled": -8.31, "lowest_empty": -1.59}, "free_adsorbate": {"highest_filled": -4.48}, "with_the_adsorbate_on_the_mesh": {"highest_filled": -4.98, "shares_of_those_on_the_adsorbate": [0.91]}}, "HSE06": {"clean_slab_over_the_whole_zone": {"highest_filled": -9.17, "lowest_empty": -1.4}, "free_adsorbate": {"highest_filled": -5.03}, "with_the_adsorbate_on_the_mesh": {"highest_filled": -5.53, "shares_of_those_on_the_adsorbate": [0.91]}}}, "runs_below": "They are those on the slab with its adsorbate, and any that ran out of memory. The references' had like inputs, and are left out with their warnings. The first steps were stopped after six on purpose, which the DFT code can call a failure.", "run_times": ["relaxations with a learned potential, and not DFT (167 atoms): 77 s on one shared H100.", "search for poses with the learned potential PET-MAD-S 1.6.0 and D3 (167 atoms): 2,808 s on 16 vCPUs (Intel Xeon).", "r²SCAN+rVV10 first steps from several poses in the DFT code, 4 runs (167 atoms): 236 to 665 s each on 8 vCPUs (AMD EPYC).", "r²SCAN+rVV10 relaxation, 3 runs (167 atoms): 260 to 404 s each on 8 vCPUs (AMD EPYC, Intel Xeon).", "run in the DFT code that needed more memory, 4 runs: 50 to 171 s each on 8 vCPUs (AMD EPYC, Intel Xeon).", "r²SCAN+rVV10 single point, 3 runs (167 atoms): 63 to 101 s each on 16 vCPUs (AMD EPYC, Intel Xeon).", "rev-vdW-DF2 and RPBE single points, 2 runs (167 atoms): 58 to 61 s each on 8 vCPUs (AMD EPYC).", "HSE06 single point, 2 runs (167 atoms): 13 s each on one H200.", "ωB97M-V single point, 2 runs (167 atoms): 21 to 27 s each on one H200."]}